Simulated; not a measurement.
{"formula": "Ba2PtIn6", "space_group": "P-3m1", "property": "orbital make-up of the electronic states", "method": {"name": "r²SCAN, with Löwdin's projections of the states", "program": "our DFT code", "known_error": "In our tests on 61 crystals, our DFT code and VASP agreed within 0.05 eV on a centre and 1 point on a share nine times in ten, but another choice of orbitals often changes a share by 10 to 60% of itself, and typically moves a centre by 0.1 eV, or by 0.3 for an early metal's d and 0.7 for a metal's p."}, "notes": ["Our DFT code projects the states on free atoms' orbitals, made orthogonal by Löwdin's method, and our own script averages over energy, so counts and shares are approximate.", "A shell's centre is the mean energy of the middle 80% of its filled states, over all its element's atoms, and its marks are the means around their 10% and 90% points. Its count includes its share of the bonds, so a formally empty shell has one too.", "Energies are from the Fermi level, and states are counted down to −12 eV, or −17 for Ba 5p, In 5s and In 5p. A shell may have gaps between its marks, so its centre is a mean and needn't be a level. Weight in a distant band can pull a mark far out, and the centre too.", "Densities of states are of both spins, and are converged to about 5%, except beside narrow peaks and in dips. Those at the Fermi level are averaged over about 0.1 eV, so beside a steep edge they take in its tail.", "The rest of the states lies in shells that aren't named, such as most elements' outer s, or in no orbital, as between the atoms. Most metals' empty p shells aren't projected on, so their neighbours' counts and shares take in part of that weight.", "The empty d shell of Ba is projected on for the shares, and not for the counts.", "The d shell of Ba is wide enough to take in part of the neighbours' states, so its weight at the Fermi level can be too high.", "These states are calculated without spin–orbit coupling, which would split Ba 5p, In 5p and Pt 5d."], "values": {"filled_shells": {"Ba 5p": {"electrons_per_atom": 5.9, "centre_eV": -13.82, "lower_mark_eV": -14.1, "upper_mark_eV": -13.2}, "Pt 5d": {"electrons_per_atom": 9.0, "centre_eV": -3.26, "lower_mark_eV": -4.7, "upper_mark_eV": -2.1}, "In 5s": {"electrons_per_atom": 1.3, "centre_eV": -5.17, "lower_mark_eV": -7.8, "upper_mark_eV": -1.9}, "In 5p": {"electrons_per_atom": 2.2, "centre_eV": -2.49, "lower_mark_eV": -7.5, "upper_mark_eV": -0.4}}, "states_at_the_fermi_level_per_eV_per_atom": 0.57, "mean_states_per_eV_per_atom_in_ranges_from_the_fermi_level": {"−1.5 to 0 eV": 0.54, "−0.3 to 0 eV": 0.5, "0 to 0.3 eV": 0.61, "0 to 1.5 eV": 0.44}, "shares_at_the_fermi_level_percent": {"In 5p": 55, "Ba 5d": 23, "In 5s": 11, "Pt 5d": 7, "the rest": 4}, "states_at_the_fermi_level_per_eV_per_atom_of_its_element": {"Ba 5d": 0.6, "Pt 5d": 0.34, "In 5s": 0.091, "In 5p": 0.48}}, "structure": {"cell": {"a": 6.986, "c": 6.064}, "sites": [["Ba", "2d", "1/3", "2/3", 0.2026], ["Pt", "1a", 0, 0, 0], ["In", "6i", 0.1659, 0.8341, 0.6939]], "relaxed_in": "r²SCAN", "starting_structure": "a calculated one from the Alexandria database"}, "ground_state": {"method": "r²SCAN", "program": "our DFT code", "energy_above_hull_meV_per_atom": 92, "magnetic_order": "none"}, "notes_on_the_results": {"notes": ["Within 1.5 eV of the Fermi level the density of states, per eV and atom and averaged over about 0.1 eV, is highest (0.68) at −0.95 eV. It stays above half of that from −1.68 to +1.03 eV, which reaches beyond those 1.5 eV. Within 1.5 eV of the Fermi level it is lowest (0.29) at +1.10 eV."]}, "run_times": {"this_property": ["Our DFT code, r²SCAN single point with density of states, 2 runs (9 atoms, 6×6×6 k-mesh, 11×11×11 k-mesh for the density of states): 21 s each on 16 vCPUs (AMD EPYC).", "Of these, the runs added for the analysis of the shells (methods run: r²SCAN) used 5.6 vCPU-minutes.", "Of these, the runs added for the analysis of the Fermi level (methods run: r²SCAN) used 5.6 vCPU-minutes.", "A calculation may also rest on runs that weren't added for it."]}}